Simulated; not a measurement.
{"formula": "SnSeS", "space_group": "P3m1", "property": "band gap under pressure", "method": {"name": "r²SCAN+rVV10, from cells of slightly less and more volume with the shape and atoms relaxed, at 0 K", "program": "dft", "known_error": "In our tests of r²SCAN on nine mostly stiff crystals without moments, the gap's dE/d ln V was on average 1.0 eV from the measured one and its dE/dP 7 meV per GPa, though a soft crystal's error per GPa can be many times that."}, "notes": ["Its molecules, chains or layers are only weakly bound to one another, so the modulus, and any slope per GPa, is rough.", "The slopes leave out spin–orbit coupling, which can change them.", "The remaining notes are on the crystal's structure and ground state.", "The gap in r²SCAN+rVV10 is typically 20 to 30% too narrow, by our tests.", "With spin–orbit coupling a gap in r²SCAN+rVV10 is usually too narrow, so it needn't be nearer the real one than the gap without."], "caution": "Some of these results are doubtful; see the notes after them.", "values": {"gap_slope_with_pressure_meV_per_GPa": -22.1, "gap_slope_with_log_volume_eV": 0.56, "least_direct_gap_slope_with_log_volume_eV": -0.82, "hydrostatic_bulk_modulus_GPa": 25.2}, "structure": {"cell": {"a": 3.744, "c": 6.097}, "sites": [["Sn", "1a", 0, 0, 0], ["Se", "1b", "1/3", "2/3", 0.2611], ["S", "1c", "2/3", "1/3", 0.7624]], "relaxed_in": "r²SCAN+rVV10", "starting_structure": "a calculated one from the Materials Project"}, "ground_state": {"method": "r²SCAN+rVV10", "program": "dft", "energy_above_hull_meV_per_atom": 14, "band_gap_eV": 1.2, "band_gap_with_spin_orbit_eV": 1.08, "magnetic_order": "none"}, "notes_on_the_results": {"notes": ["With 2% less and more volume (steps of 0.02 in ln V), and the shape and atoms relaxed, the pressure changes by +0.57 and −0.44 GPa, which is a bulk modulus of 25.2 GPa. Each 1% of volume changes a by 0.10% and c by 0.81%.", "The r²SCAN+rVV10 gap changes by −9 meV when squeezed and by +13 meV when stretched, so dE/d ln V is 0.56 eV and dE/dP is −22.1 meV per GPa.", "The least direct gap changes by +19 meV when squeezed and by −14 meV when stretched, so its dE/d ln V is −0.82 eV and its dE/dP is 32.5 meV per GPa.", "A slope of under 1 eV in the volume is within the method's error, so even its sign is unsure.", "The remaining notes are on the crystal's structure and ground state.", "Another structure of this formula, one from OQMD in space group Pmn2_1, lies 9 meV per atom below the crystal."]}, "run_times": {"this_property": ["r²SCAN+rVV10 relaxation in a fixed cell, 5 runs (3 atoms, 600 k-points): from 12 s (1 step) to 28 s (5 steps) on 4 vCPUs (AMD EPYC), summing to 97 s.", "r²SCAN+rVV10 single point with band energies, 3 runs (3 atoms, 144 k-points, bands at 43 k-points): 6 to 7 s each on 4 vCPUs (AMD EPYC), summing to 20 s.", "Together these used 7.8 vCPU-minutes."]}}